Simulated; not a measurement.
{"series": "Ions by the loss of NMe2 from Mo(NMe2)ₙ, in the gas", "what_changes": "the number of NMe2 ligands, n", "about": "These values are gathered from the members' own records, and the series may have further members that aren't given here. A pair of members is compared in the methods that have both. The methods disagree on it if two put it in opposite orders, each by more than any stated margin, and it's otherwise too close to tell if one is within that margin. Signs are counted likewise. A percentage is null where the mean size is within the margin. Agreement between methods doesn't show that they're right.", "quantities": [{"quantity": "the threshold at 0 K of dissociative attachment, with the electron on what is lost, in eV", "methods_and_checks": ["A threshold is the least energy that an electron has to bring for the parts at rest, with no barrier or resonance calculated, and a negative one means that the step gives out energy. Single points in PySCF, in a triple-zeta basis with diffuse functions (quadruple zeta for CCSD(T)), on ωB97X-D3(BJ) structures, with a shared spin–orbit shift and, unless the value is vertical, zero-point energy. A member may never have been made. Each ion has the lowest form that any start reached. Other isomers weren't searched for, and may lie lower. Thresholds of attachment aren't checked against measurements."], "members": [{"member": "e⁻ + Mo(NMe2) → Mo + NMe2⁻", "ωB97M-V": 1.71, "PBE0-D3(BJ)": 1.71, "r²SCAN-D4": 1.66, "B2GP-PLYP-D3(BJ)": 1.87, "CCSD(T)": 1.73}, {"member": "e⁻ + Mo(NMe2)2 → Mo(NMe2) + NMe2⁻", "ωB97M-V": 2.65, "PBE0-D3(BJ)": 2.69, "r²SCAN-D4": 2.62, "B2GP-PLYP-D3(BJ)": 2.86, "CCSD(T)": 2.85}, {"member": "e⁻ + Mo(NMe2)3 → Mo(NMe2)2 + NMe2⁻", "ωB97M-V": 2.67, "PBE0-D3(BJ)": 2.67, "r²SCAN-D4": 2.56, "B2GP-PLYP-D3(BJ)": 2.79}, {"member": "e⁻ + Mo(NMe2)4 → Mo(NMe2)3 + NMe2⁻", "ωB97M-V": 2.5, "PBE0-D3(BJ)": 2.38, "r²SCAN-D4": 2.33, "B2GP-PLYP-D3(BJ)": 2.69}], "agreement": {"margin": 0.05, "all methods": {"on_each_member's_sign": {"agree": 4, "disagree": 0}, "on_each_pair's_order": {"agree": 5, "disagree": 0, "too_close_to_tell": 1}}, "PBE0-D3(BJ) against ωB97M-V": {"on_each_member's_sign": {"agree": 4, "disagree": 0}, "on_each_pair's_order": {"agree": 5, "disagree": 0, "too_close_to_tell": 1}, "mean_difference": -0.02, "mean_absolute_difference_as_percent_of_the_mean_size": 1.7, "mean_absolute_difference_in_changes_between_members_as_percent_of_their_mean_size": 15.8}, "r²SCAN-D4 against ωB97M-V": {"on_each_member's_sign": {"agree": 4, "disagree": 0}, "on_each_pair's_order": {"agree": 5, "disagree": 0, "too_close_to_tell": 1}, "mean_difference": -0.09, "mean_absolute_difference_as_percent_of_the_mean_size": 3.8, "mean_absolute_difference_in_changes_between_members_as_percent_of_their_mean_size": 15.8}, "B2GP-PLYP-D3(BJ) against ωB97M-V": {"on_each_member's_sign": {"agree": 4, "disagree": 0}, "on_each_pair's_order": {"agree": 5, "disagree": 0, "too_close_to_tell": 1}, "mean_difference": 0.17, "mean_absolute_difference_as_percent_of_the_mean_size": 7.1, "mean_absolute_difference_in_changes_between_members_as_percent_of_their_mean_size": 9.9}, "CCSD(T) against ωB97M-V": {"on_each_member's_sign": {"agree": 2, "disagree": 0}, "on_each_pair's_order": {"agree": 1, "disagree": 0}, "mean_difference": 0.11, "mean_absolute_difference_as_percent_of_the_mean_size": 5.0, "mean_absolute_difference_in_changes_between_members_as_percent_of_their_mean_size": 19.1}}}, {"quantity": "the threshold at 0 K of dissociative ionisation, in eV", "methods_and_checks": ["A threshold is the least energy that an electron has to bring for the parts at rest, with no barrier or resonance calculated, and a negative one means that the step gives out energy. Single points in PySCF, in a triple-zeta basis with diffuse functions (quadruple zeta for CCSD(T)), on ωB97X-D3(BJ) structures, with a shared spin–orbit shift and, unless the value is vertical, zero-point energy. A member may never have been made. Each ion has the lowest form that any start reached. Other isomers weren't searched for, and may lie lower. The check that follows covers only the members that are marked as within it. On 16 measured thresholds of dissociative ionisation (of halomethanes, three hydrides and three carbonyls), ωB97M-V is off by a mean of 0.25 eV (2.1%), which passes the limit of 3% that was set beforehand, as do its trends."], "members": [{"member": "e⁻ + Mo(NMe2) → Mo⁺ + NMe2 + 2 e⁻", "ωB97M-V": 9.09, "PBE0-D3(BJ)": 9.31, "r²SCAN-D4": 9.54, "B2GP-PLYP-D3(BJ)": 9.3, "CCSD(T)": 9.32}, {"member": "e⁻ + Mo(NMe2)2 → Mo(NMe2)⁺ + NMe2 + 2 e⁻", "ωB97M-V": 9.25, "PBE0-D3(BJ)": 9.18, "r²SCAN-D4": 9.09, "B2GP-PLYP-D3(BJ)": 9.46, "CCSD(T)": 9.43}, {"member": "e⁻ + Mo(NMe2)3 → Mo(NMe2)2⁺ + NMe2 + 2 e⁻", "ωB97M-V": 8.98, "PBE0-D3(BJ)": 8.85, "r²SCAN-D4": 8.65, "B2GP-PLYP-D3(BJ)": 8.93}, {"member": "e⁻ + Mo(NMe2)4 → Mo(NMe2)3⁺ + NMe2 + 2 e⁻", "note": "The singlet of Mo(NMe2)3⁺ lies too close to its triplet to be sure of its spin.", "ωB97M-V": 8.72, "PBE0-D3(BJ)": 8.43, "r²SCAN-D4": 8.2, "B2GP-PLYP-D3(BJ)": 8.64}], "agreement": {"margin": 0.05, "all methods": {"on_each_member's_sign": {"agree": 4, "disagree": 0}, "on_each_pair's_order": {"agree": 5, "disagree": 1}}, "PBE0-D3(BJ) against ωB97M-V": {"on_each_member's_sign": {"agree": 4, "disagree": 0}, "on_each_pair's_order": {"agree": 5, "disagree": 1}, "mean_difference": -0.0675, "mean_absolute_difference_as_percent_of_the_mean_size": 2.0, "mean_absolute_difference_in_changes_between_members_as_percent_of_their_mean_size": 93.5}, "r²SCAN-D4 against ωB97M-V": {"on_each_member's_sign": {"agree": 4, "disagree": 0}, "on_each_pair's_order": {"agree": 5, "disagree": 1}, "mean_difference": -0.14, "mean_absolute_difference_as_percent_of_the_mean_size": 4.1, "mean_absolute_difference_in_changes_between_members_as_percent_of_their_mean_size": 181.2}, "B2GP-PLYP-D3(BJ) against ωB97M-V": {"on_each_member's_sign": {"agree": 4, "disagree": 0}, "on_each_pair's_order": {"agree": 6, "disagree": 0}, "mean_difference": 0.0725, "mean_absolute_difference_as_percent_of_the_mean_size": 1.5, "mean_absolute_difference_in_changes_between_members_as_percent_of_their_mean_size": 66.5}, "CCSD(T) against ωB97M-V": {"on_each_member's_sign": {"agree": 2, "disagree": 0}, "on_each_pair's_order": {"agree": 1, "disagree": 0}, "mean_difference": 0.205, "mean_absolute_difference_as_percent_of_the_mean_size": 2.2, "mean_absolute_difference_in_changes_between_members_as_percent_of_their_mean_size": 31.3}}}, {"quantity": "the threshold at 0 K of dissociative attachment, with the electron on what remains, in eV", "methods_and_checks": ["A threshold is the least energy that an electron has to bring for the parts at rest, with no barrier or resonance calculated, and a negative one means that the step gives out energy. Single points in PySCF, in a triple-zeta basis with diffuse functions (quadruple zeta for CCSD(T)), on ωB97X-D3(BJ) structures, with a shared spin–orbit shift and, unless the value is vertical, zero-point energy. A member may never have been made. Each ion has the lowest form that any start reached. Other isomers weren't searched for, and may lie lower. Thresholds of attachment aren't checked against measurements."], "members": [{"member": "e⁻ + Mo(NMe2) → Mo⁻ + NMe2", "ωB97M-V": 1.56, "PBE0-D3(BJ)": 1.76, "r²SCAN-D4": 1.74, "B2GP-PLYP-D3(BJ)": 1.76, "CCSD(T)": 1.54}, {"member": "e⁻ + Mo(NMe2)2 → Mo(NMe2)⁻ + NMe2", "note": "In the reference determinant of B2GP-PLYP-D3(BJ), Mo(NMe2)⁻ is a mixture of spins (⟨S²⟩ is 6.49, against 6.00 for a pure quintet), which makes B2GP-PLYP-D3(BJ) less sure.", "ωB97M-V": 2.46, "PBE0-D3(BJ)": 2.68, "r²SCAN-D4": 2.63, "B2GP-PLYP-D3(BJ)": 2.81, "CCSD(T)": 2.66}, {"member": "e⁻ + Mo(NMe2)3 → Mo(NMe2)2⁻ + NMe2", "note": "In the reference determinant of B2GP-PLYP-D3(BJ), Mo(NMe2)2⁻ is a mixture of spins (⟨S²⟩ is 4.14, against 3.75 for a pure quartet), which makes B2GP-PLYP-D3(BJ) less sure.", "ωB97M-V": 2.55, "PBE0-D3(BJ)": 2.76, "r²SCAN-D4": 2.7, "B2GP-PLYP-D3(BJ)": 2.84}, {"member": "e⁻ + Mo(NMe2)4 → Mo(NMe2)3⁻ + NMe2", "note": "In the reference determinant of B2GP-PLYP-D3(BJ), Mo(NMe2)3⁻ is a mixture of spins (⟨S²⟩ is 2.89, against 2.00 for a pure triplet), which makes B2GP-PLYP-D3(BJ) less sure. In B2GP-PLYP-D3(BJ), Mo(NMe2)3⁻ slid away from the electronic state that it started in.", "ωB97M-V": 2.72, "PBE0-D3(BJ)": 2.64, "r²SCAN-D4": 2.53, "B2GP-PLYP-D3(BJ)": 3.23}], "agreement": {"margin": 0.05, "all methods": {"on_each_member's_sign": {"agree": 4, "disagree": 0}, "on_each_pair's_order": {"agree": 3, "disagree": 2, "too_close_to_tell": 1}}, "PBE0-D3(BJ) against ωB97M-V": {"on_each_member's_sign": {"agree": 4, "disagree": 0}, "on_each_pair's_order": {"agree": 4, "disagree": 1, "too_close_to_tell": 1}, "mean_difference": 0.138, "mean_absolute_difference_as_percent_of_the_mean_size": 7.6, "mean_absolute_difference_in_changes_between_members_as_percent_of_their_mean_size": 25.5}, "r²SCAN-D4 against ωB97M-V": {"on_each_member's_sign": {"agree": 4, "disagree": 0}, "on_each_pair's_order": {"agree": 4, "disagree": 2}, "mean_difference": 0.0775, "mean_absolute_difference_as_percent_of_the_mean_size": 7.4, "mean_absolute_difference_in_changes_between_members_as_percent_of_their_mean_size": 31.7}, "B2GP-PLYP-D3(BJ) against ωB97M-V": {"on_each_member's_sign": {"agree": 4, "disagree": 0}, "on_each_pair's_order": {"agree": 5, "disagree": 0, "too_close_to_tell": 1}, "mean_difference": 0.337, "mean_absolute_difference_as_percent_of_the_mean_size": 14.5, "mean_absolute_difference_in_changes_between_members_as_percent_of_their_mean_size": 27.7}, "CCSD(T) against ωB97M-V": {"on_each_member's_sign": {"agree": 2, "disagree": 0}, "on_each_pair's_order": {"agree": 1, "disagree": 0}, "mean_difference": 0.09, "mean_absolute_difference_as_percent_of_the_mean_size": 5.5, "mean_absolute_difference_in_changes_between_members_as_percent_of_their_mean_size": 24.4}}}]}